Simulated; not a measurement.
{"formula": "BaSi(PO4)2", "space_group": "C2/m", "property": "point defect", "of": {"defect": "O vacancy", "site": ["O", "4i", 0.3203, 0, 0.8793]}, "method": {"name": "r²SCAN supercell at one k-point, searched from several starting structures in PBEsol, corrected for its size, and set against HSE06's band edges", "program": "VASP 6.6.1, with our DFT code for the band edges and the permittivity, and pydefect 0.10.1 for the correction", "known_error": "Seven anion vacancies' levels were 0.6 eV from measured ones on average; formation energies were 0.5 eV off for Schottky and Frenkel pairs, nearly all in halides, and a like calculation of neutral oxygen vacancies was 0.8 eV off."}, "notes": ["The remaining notes are on the crystal's structure and ground state.", "The gap in r²SCAN is typically 20 to 30% too narrow, by our tests."], "caution": "Some of these results are doubtful; see the notes after them.", "values": {"host_band_gap_eV": 7.39, "stable_charges": [2, 0, -2], "further_charges_may_be_stable": true, "transition_levels": [{"charges": "+2/0", "above_valence_band_eV": 2.6, "below_conduction_band_eV": 4.79}, {"charges": "0/-2", "above_valence_band_eV": 6.82, "below_conduction_band_eV": 0.58}], "formation_energy_with_fermi_level_at_valence_band_top_eV": {"+2": -3.63, "+1": -0.68, "0": 1.58, "-1": 8.44, "-2": 15.22, "-3": 22.97, "-4": 30.81}, "formation_energy_with_fermi_level_in_mid_gap_eV": 1.58, "growth_for_these_energies": {"favours_the_defect": "most", "chemical_potentials_from_elements_at_0_K_eV": {"O": -3.32}, "in_equilibrium_with": ["elemental P", "solid SiO₂ from the Materials Project", "solid Ba₂P₂O₇ from the Materials Project"]}, "opposite_growth": {"chemical_potentials_from_elements_at_0_K_eV": {"O": -1.1}, "in_equilibrium_with": ["O₂ gas at 1000 K and 1 bar"], "adds_to_formation_energy_eV": 2.22}, "capture_of_a_carrier": {"charge_before": 2, "captures": "electron", "zero_phonon_line_eV": 4.44, "relaxation_energy_eV": 3.33, "mean_phonon_energy_meV": 22, "huang_rhys_factor": 151.6, "classical_barrier_to_nonradiative_capture_eV": 0.09, "emission_peak_if_radiative_eV": 1.12, "emission_width_at_300_K_eV": 1.01}}, "structure": {"cell": {"a": 7.902, "b": 4.974, "c": 7.658, "beta": 94.73}, "sites": [["Ba", "2a", 0, 0, 0], ["Si", "2c", 0, 0, 0.5], ["P", "4i", 0.3658, 0, 0.6909], ["O", "4i", 0.2171, 0, 0.5524], ["O", "4i", 0.3203, 0, 0.8793], ["O", "8j", 0.0233, 0.2478, 0.3348]], "relaxed_in": "r²SCAN", "starting_structure": "a calculated one from the Open Quantum Materials Database"}, "ground_state": {"method": "r²SCAN", "program": "our DFT code", "energy_above_hull_meV_per_atom": 0, "magnetic_order": "none"}, "notes_on_the_results": {"notes": ["Charges from +2 to −4 were calculated, in a supercell of 96 atoms whose images lie 10.5 Å apart. There, at one mean-value k-point, away from Γ, VASP relaxed 17 defect structures with PBEsol, and then, with r²SCAN, the best at each charge that the defect held. A relaxation stops, often at its first step in the second functional, once it is predicted to gain under 4 meV more in the first or 8 meV in the second, and that gain is counted. One that runs out of steps may have up to 50 meV left. The size correction (after Kumagai and Oba) uses a static permittivity of 7.1 to 9.3 by axis. Of three sites it is on the one that is lowest at a charge of +2, by 1.06 and 1.15 eV in PBEsol. Its other charges were started only there, and on another site its levels may differ.", "Aligned by the mean electrostatic potential, HSE06's valence-band top lies 0.87 eV below r²SCAN's, and its conduction-band bottom 0.32 eV above r²SCAN's, whose gap is 6.20 eV with the supercell's settings. Unless it is said below, a deep level stays put while those edges move, so its depth changes by that edge's shift.", "The level (+2/0) takes more than one electron at once (negative U), and there the charge +1 lies 0.35 eV higher. The level (0/−2) takes more than one electron at once, but there the charge −1 lies 0.04 eV higher, so near that a negative U isn't shown.", "At a charge of +2, its nearest P (at first 1.52 Å away) moves about 0.9 Å outwards. At a charge of 0, its nearest P (at first 1.52 Å away) moves about 0.15 Å inwards. At a charge of −2, one P atom nearby moves 1.0 Å, and then has 2 O at 1.62 to 1.65 Å.", "At a charge of +2 the defect can capture an electron from the conduction-band bottom, which frees 4.44 eV. The atoms then move, by 7.5 amu^½ Å in mass-weighted distance, and give 3.33 eV to phonons, so the emission peaks at 1.12 eV. Of that relaxation, 0.37 eV is the correction for the cell's size, mostly for the ions' polarisation beyond it. The motion and its forces are only those within the cell. By the forces that set off that motion, the phonons' mean energy is 22 meV, and so the Huang–Rhys factor is 152. That makes the band 0.64 eV wide at half its height in the cold, and 1.01 eV at 300 K. The two states' parabolas cross 0.09 eV up, which is the classical barrier to capture without light. Any error in HSE06's gap passes into these energies. This capture is at the level (+2/+1), 2.95 eV above the valence-band top and 4.44 eV below the conduction-band bottom. That isn't among the levels above, since the state at a charge of +1 misses being stable by 0.35 eV where it comes nearest. In that state, with one unpaired electron and 59% of the atoms' spin on one P and one O, its nearest P (at first 1.52 Å away) moves about 0.1 Å outwards. Stiff modes rule the phonons' mean energy, so the Huang–Rhys factor is a lower bound. In our tests in GaN, this method's emission peaks were 0.15 to 0.9 eV too low.", "O₂ is taken as no richer than at 1000 K and 1 bar, and all else is at 0 K. With the Fermi level less than 1.81 eV above the valence-band top its energy is below zero, so it would form until it had pushed the Fermi level back.", "The size correction reaches 3.9 eV, so the energy at a charge of −3 and −4 is less sure. Only the nearest neighbours are listed, so longer bonds may be left out. HSE06 often makes so wide a gap too narrow, by a few tenths of an eV or, in the widest, by over 2 eV, so levels may lie further from one edge or both than is given, and one just inside the true gap may be missed. The edges' error also passes into the formation energies of charged states, and of those with a shallow or localised carrier."]}, "run_times": {"this_property": ["Our DFT code, r²SCAN single point (12 atoms, 64 k-points): 7 s on 4 vCPUs (AMD EPYC).", "Our DFT code, HSE06 single point with band energies (12 atoms, 36 k-points, bands at 2 k-points): 30 s on 16 vCPUs (AMD EPYC).", "Our DFT code, r²SCAN single point with band energies (12 atoms, 147 k-points, bands at 4 k-points): 12 s on 4 vCPUs (AMD EPYC).", "Our DFT code, r²SCAN DFPT Γ-point phonons, permittivity and Born charges with their ground state (12 atoms, 64 k-points, further k-points of its own for the field's response): 18 s on 16 vCPUs (AMD EPYC).", "pydefect, finite-size charge corrections, 22 runs: 2 to 5 s each on 4 vCPUs, summing to 58 s.", "Its runs, timed or not, include those on the perfect crystal, and any on an element, but not those behind its hull of competing phases."]}}